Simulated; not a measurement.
{"formula": "Rh2PdPt6", "space_group": "C2/m", "property": "relaxed structure and formation energy", "method": {"name": "r²SCAN", "program": "dft", "known_error": "On alloys and other crystals with few anions or none in our tests, it missed measured formation enthalpies by 0.05 eV per atom and volumes by 1.5% on average. Its competing phases and elements may have used any of our builds. Put on one zero, their energies agreed within 0.13 meV per atom in nine of ten, but about one magnetic run in fifty ended in another state."}, "notes": ["A learned potential took the relaxation's first steps, and DFT finished it. No distortion of lower symmetry was looked for, except any that an order of spins or orbitals brings, so the crystal may be unstable against one.", "The values with spin–orbit coupling rest on a further run, with no atom moved. All the others leave it out.", "The hull is built from a list of measured and predicted phases of these elements, in the same method. Most of those were relaxed by a learned potential and then loosely by DFT, which in a few left the potential's cell as it was.", "In our tests the cohesive energies of 22 transition metals missed by 0.4 eV per atom on average, and a compound carries its elements' errors in proportion.", "The states at the Fermi level are averaged over about 0.1 eV.", "A label such as Pt1 counts that element's sites, in the structure's order.", "The formation energy is relative to fcc Rh, fcc Pd (ferromagnetic in r²SCAN, unlike the real metal; the moments lower that metal by about 10 meV per Pd atom) and fcc Pt.", "Our list of phases has no other structure of this formula, so none was compared."], "values": {"formation_energy_eV_per_atom": 0.021, "energy_above_hull_meV_per_atom": 54, "cohesive_energy_eV_per_atom": 5.43, "band_gap_eV": 0.0, "states_at_fermi_level_per_eV_per_atom": 1.01, "unenhanced_sommerfeld_coefficient_mJ_per_K2_per_mol_of_atoms": 2.37, "density_g_per_cm3": 18.1, "volume_Å3_per_atom": 15.11, "magnetic_order": "none", "formation_energy_with_spin_orbit_eV_per_atom": 0.024, "band_gap_with_spin_orbit_eV": 0.0, "states_at_fermi_level_with_spin_orbit_per_eV_per_atom": 1.02, "dimensions_of_bonding": 3, "is_polar": false, "nearest_neighbours_Å": {"Pt–Pt": 2.68, "Rh–Pt": 2.68, "Pd–Pt": 2.73}, "neighbours": {"Rh": "10 Pt at 2.68 to 2.73 Å", "Pd": "10 Pt (8 at 2.73 and 2 at 2.76 Å)", "Pt1": "5 Pt (1 at 2.68, 3 at 2.74 and 1 at 2.79 Å), 3 Rh at 2.71 Å and 2 Pd at 2.73 Å", "Pt2": "5 Pt at 2.68 to 2.74 Å, 4 Rh (1 at 2.70, 1 at 2.72 and 2 at 2.73 Å) and 1 Pd at 2.76 Å", "Pt3": "3 Rh (1 at 2.68, 1 at 2.70 and 1 at 2.72 Å), 5 Pt at 2.69 to 2.74 Å and 2 Pd at 2.73 Å"}, "shortest_distances_of_other_pairs_Å": {"Rh–Pd": 3.33, "Rh–Rh": 3.38}, "lowest_mixture_of_other_formulas": [{"formula": "RhPdPt6", "space_group": "P4/mmm", "share_of_atoms": 0.667, "formation_energy_eV_per_atom": -0.033, "structure_is_from": "Alexandria"}, {"formula": "RhPt", "space_group": "I4_1/amd", "share_of_atoms": 0.278, "formation_energy_eV_per_atom": -0.029, "structure_is_from": "Alexandria"}, {"formula": "PdPt", "space_group": "R-3m", "share_of_atoms": 0.056, "formation_energy_eV_per_atom": -0.04, "structure_is_from": "the Materials Project"}], "energy_above_that_mixture_meV_per_atom": 54}, "structure": {"cell": {"a": 12.46, "b": 4.732, "c": 4.688, "beta": 100.28}, "sites": [["Rh", "4i", 0.3353, 0, 0.6689], ["Pd", "2a", 0, 0, 0], ["Pt", "4i", 0.1139, 0, 0.5539], ["Pt", "4i", 0.2249, 0, 0.1137], ["Pt", "4i", 0.4447, 0, 0.2246]], "relaxed_in": "r²SCAN", "before_relaxation": {"source": "a calculated one from the Alexandria database", "space_group": "C2/m", "cell": {"a": 12.565, "b": 4.77, "c": 4.732, "beta": 100.39}, "sites": [["Rh", "4i", 0.3351, 0, 0.6686], ["Pd", "2a", 0, 0, 0], ["Pt", "4i", 0.1136, 0, 0.5538], ["Pt", "4i", 0.2247, 0, 0.113], ["Pt", "4i", 0.4446, 0, 0.2244]]}}, "notes_on_the_results": {"notes": ["No lower state came from starting with parallel or opposed spins."]}, "run_times": {"relaxation_and_ground_state": ["The learned potential PET-MAD, first guess at the structure, which DFT may not use (9 atoms): 25 s on 4 vCPUs (AMD EPYC).", "r²SCAN single point, 3 runs (9 atoms): from 14 s (60 k-points, spin-polarised) to 17 s (392 k-points, light settings) on 4 vCPUs, summing to 45 s.", "r²SCAN single point, 18 runs: from 7 s to 33 s (both of those: 9 atoms, 405 k-points, spin-polarised, light settings) on 16 vCPUs, summing to 4.9 min.", "r²SCAN relaxation, 2 runs (9 atoms): 13 s (315 k-points, 5 steps) and 17 s (672 k-points, 4 steps) on 16 vCPUs (AMD EPYC).", "r²SCAN single point with band energies (9 atoms, 405 k-points, bands at 463 k-points): 14 s on 16 vCPUs (AMD EPYC).", "r²SCAN single point with density of states (9 atoms, 135 k-points, 1,080-point k-mesh for the density of states): 11 s on 16 vCPUs (AMD EPYC).", "r²SCAN+SOC single point with density of states (9 atoms, 135 k-points, 1,080-point k-mesh for the density of states): 32 s on 16 vCPUs (AMD EPYC).", "Together these used 1.8 vCPU-hours."]}}